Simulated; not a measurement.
{"formula": "La2Mn2O3Se2", "space_group": "I4/mmm", "property": "magnetocrystalline anisotropy and orbital moments", "method": {"name": "r²SCAN with spin–orbit coupling, in the projected form, by second variation, without the spins' canting", "program": "dft", "known_error": "On insulators with first-row d³ or high-spin d⁵ ions in our tests, it missed the measured anisotropy by up to 0.35 meV per magnetic atom. On eight of those in the DFT code, second variation missed by up to 0.13 meV, which was half of that crystal's measured value, and gave the wrong sign for one with a tiny anisotropy. r²SCAN has no unique form for spins that can tilt. On 60 random magnets with small cells, in the DFT code but with older PAW data and coarser k-meshes, the spin–orbit part in its multicollinear form, which we trust less, differed from the projected form's by a median of 21%, and had the other sign for 6."}, "notes": ["In the calculated order, spins are opposed in all of the Mn–Mn pairs at 2.91 Å and in none at 4.11 Å. The real crystal's pattern can be another.", "The anisotropy is for 0 K, and includes the dipolar energy. We haven't tested the orbital moments against measurements.", "The remaining notes are on the crystal's structure and ground state.", "r²SCAN can choose the wrong magnetic order, or give one to a crystal that really has none."], "caution": "Some of these results are doubtful; see the notes after them.", "values": {"anisotropy_constant_MJ_per_m3": 0.089, "anisotropy_energy_meV_per_magnetic_atom": 0.045, "easy_axis": "c", "direction_is_clear_of_the_known_error": false, "orbital_moments_μB": {"spins along c": {"Mn": 0.004}, "spins along a": {"Mn": 0.008}}}, "structure": {"cell": {"a": 4.11, "c": 19.157}, "sites": [["La", "4e", 0, 0, 0.1867], ["Mn", "4c", 0, 0.5, 0], ["O", "2a", 0, 0, 0], ["O", "4d", 0, 0.5, 0.25], ["Se", "4e", 0, 0, 0.4011]], "relaxed_in": "r²SCAN", "starting_structure": "a calculated one from the Materials Project"}, "measured": ["The measured direction of the moments is along c, at 6 K, by neutron powder diffraction (Ni et al., Physical Review B, 2010).", "A measured direction is that of the real order, which may not be the calculated one, and can change with temperature."], "ground_state": {"method": "r²SCAN", "program": "dft", "energy_above_hull_meV_per_atom": 0, "magnetic_order": "antiferromagnetic"}, "notes_on_the_results": {"notes": ["Spin–orbit coupling is added to the collinear state by second variation. In r²SCAN the spin moments within atomic spheres are Mn ±3.92 μB. Without spin–orbit coupling, and on a rough k-mesh, the gap is about 1.3 eV.", "The easy axis comes out as c. Spins at right angles to it, along a, cost 0.045 meV per magnetic atom more, so K = 0.089 MJ/m³, to within about 0.001 from the k-points and their smearing. K is less than semilocal functionals usually miss by in an insulator, so which direction is easier isn't settled.", "In meV per magnetic atom, the energy along a less that along c is made of −0.037 from spin–orbit coupling in second variation and +0.082 from the dipolar fields between the atoms (without a sample's shape). Half the change in each element's spin–orbit energy is La −0.002, Mn −0.007, O +0.007, Se −0.035. That splits what two elements cause together equally between them, and would add up to the first part if second order were exact.", "Orbital moments are means over a site's atoms, projected on orthogonalised (Löwdin) atomic orbitals, in second variation, and positive where parallel to the atom's spin.", "The dipolar part is summed over the spin density of the run without spin–orbit coupling. It leaves out each atom's field on itself, taking an atom to be all the points that lie nearest to it. With touching spheres as the atoms, it would be +0.098 meV per magnetic atom, in place of +0.082.", "In its projected form, r²SCAN sees the spin density only along the direction that is being tested, so a tilt of the spins away from that direction has no exchange field. Symmetry lets the spins cant when they lie along some of these directions. The projected form leaves out the energy of that canting, which can exceed the whole anisotropy, and reverse its sign. Second variation in the multicollinear form, which includes canting but can also give an ion a false anisotropy, above all one of spin ½, would make the whole energy along a less that along c +0.037 meV per magnetic atom, in place of +0.045.", "The finest k-mesh has 288 points, with a smearing of 0.05 eV. The directions are compared by their free energies at that smearing. The PAW data and the cutoff, of 594 eV, are the defaults of the DFT code.", "The remaining notes are on the crystal's structure and ground state.", "Without a U, the gap in r²SCAN of a compound with moments on an open d shell can be several times too narrow."]}, "run_times": {"this_property": ["r²SCAN single point (18 atoms, 36 k-points, spin-polarised): 18 s on 4 vCPUs (Intel Xeon).", "NumPy and SciPy, dipolar sum over the spin density: 13 s on 4 vCPUs (Intel Xeon).", "r²SCAN single point with force-theorem magnetic anisotropy, continued from the converged state, 3 runs (18 atoms, 36 k-points, spin-polarised): from 70 s to 4.6 min (288-point k-mesh for the non-self-consistent bands) on 4 vCPUs (Intel Xeon), summing to 8.5 min.", "Together these used 36 vCPU-minutes."]}}